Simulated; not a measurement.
{"formula": "SrTi(PO4)2", "space_group": "C2/c", "property": "pair of antisites", "of": {"defect": "Sr and Ti on each other's sites", "charge": 0}, "method": {"name": "r²SCAN supercell, relaxed in a fixed cell", "program": "dft", "known_error": "It wasn't checked against measurement; in our tests larger cells changed it by up to 0.52 eV, and may change it by more where the two atoms aren't neighbours or leave their sites."}, "notes": ["Only the neutral defect was calculated, though in a crystal with a gap a charged one may cost less.", "The remaining notes are on the crystal's structure and ground state.", "In a wide-gap oxide of Ti, V, Nb, Ta, Mo or W, the gap in r²SCAN is typically 0 to 15% below the measured edge of absorption, by our tests."], "caution": "Some of these results are doubtful; see the notes after them.", "structure": {"cell": {"a": 16.503, "b": 5.186, "c": 8.154, "beta": 116.66}, "sites": [["Sr", "4e", 0, 0.6839, 0.25], ["Ti", "4c", 0.25, 0.25, 0], ["P", "8f", 0.1422, 0.2375, 0.256], ["O", "8f", 0.0483, 0.2825, 0.1036], ["O", "8f", 0.1455, 0.0227, 0.8525], ["O", "8f", 0.1653, 0.4591, 0.3986], ["O", "8f", 0.2164, 0.2307, 0.1917]], "relaxed_in": "r²SCAN", "starting_structure": "a measured one from the Crystallography Open Database"}, "values": {"energy_to_exchange_two_nearby_atoms_eV": null}, "ground_state": {"method": "r²SCAN", "program": "dft", "energy_above_hull_meV_per_atom": 0, "magnetic_order": "none"}, "notes_on_the_results": {"notes": ["Its energy isn't settled. Of the 59 atoms over 5.1 Å away, it moves 3 by more than the 0.5 Å that is allowed. The largest such move is O's 0.54 Å, so the supercell may be too small for it, or the crystal unstable. In a supercell of 120 atoms that repeats every 11.3 Å, the calculation gave 5.31 eV for the exchange of Sr–Ti (3.71 Å). A lone swap's energy in this crystal may be very different, so nothing here counts as a value. A learned potential (PET-OMat) gave DFT its first guess."]}, "run_times": {"this_property": ["The learned potential PET-OMat, relaxations of a supercell with an antisite pair (120 atoms, 1 defect position): 6.2 min on 16 vCPUs (AMD EPYC).", "r²SCAN relaxation in a fixed cell, 2 runs (120 atoms, 6 k-points): 98 s (8 steps) and 2.4 min (12 steps) on 16 vCPUs (Intel Xeon).", "r²SCAN single point, 4 runs: from 16 s (24 atoms, 60 k-points) to 79 s (120 atoms, 6 k-points, spin-polarised) on 16 vCPUs (Intel Xeon), summing to 4.0 min.", "r²SCAN single point (24 atoms, 30 k-points): 19 s on 4 vCPUs (Intel Xeon).", "Together these used 3.8 vCPU-hours.", "Its runs, timed or not, include those on the perfect crystal."]}}